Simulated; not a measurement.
{"formula": "HfCuZn2", "space_group": "Cmcm", "property": "plasma frequency and Fermi velocity", "method": {"name": "r²SCAN", "program": "The DFT code and BoltzTraP2 26.3.1", "known_error": "In our tests on 28 metals, its plasma frequencies missed the measured ones by 13% in the median and were mostly too high, most of all in the magnets Fe and FeSn, at 1.7 and 2.6 times the measured."}, "notes": ["BoltzTraP2 interpolated the bands from 763 irreducible k-points. The sums over the Fermi surface are at 300 K, without spin–orbit coupling. The plasma frequency is Drude's, unscreened. All electrons are taken to have one mean free path λ, which isn't calculated. Correlations that make electrons heavier are left out."], "values": {"plasma_frequency_eV": 4.84, "rms_fermi_velocity_1e5_m_per_s": 4.89, "resistivity_times_mean_free_path_1e-16_ohm_m2": 11.3, "lowest_plasma_frequency_eV": 3.29, "highest_plasma_frequency_eV": 6.1, "resistivity_times_mean_free_path_along_best_axis_1e-16_ohm_m2": 7.27, "resistivity_times_mean_free_path_along_worst_axis_1e-16_ohm_m2": 22.5}, "structure": {"cell": {"a": 3.071, "b": 18.999, "c": 4.197}, "sites": [["Hf", "4c", 0, 0.102, 0.25], ["Cu", "4c", 0, 0.3403, 0.25], ["Zn", "4c", 0, 0.4677, 0.25], ["Zn", "4c", 0, 0.7344, 0.25]], "relaxed_in": "r²SCAN", "starting_structure": "a calculated one from the Alexandria database"}, "ground_state": {"method": "r²SCAN", "program": "dft", "energy_above_hull_meV_per_atom": 51, "magnetic_order": "none"}, "notes_on_the_results": {"notes": ["The plasma frequency is 6.10 eV along a, 4.71 along c and 3.29 along b, with a root mean square of 4.84. On their own k-mesh, these sums have 0.57 states per eV and atom at the Fermi level.", "The resistivity times λ is 7.27 × 10⁻¹⁶ Ω m² along a, 11.9 along c and 22.5 along b, with a harmonic mean of 11.3."]}, "run_times": {"this_property": ["r²SCAN single point with band energies (8 atoms, 450 k-points, bands at 125 k-points): 31 s on 4 vCPUs (Intel Xeon).", "r²SCAN single point with band energies, 4 runs (8 atoms, 450 k-points): from 11 s (bands at 330 k-points) to 23 s (bands at 763 k-points) on 16 vCPUs, summing to 59 s.", "BoltzTraP2, band interpolation and Boltzmann transport, 3 runs (8 atoms): from 6 s (6 bands, 125 irreducible k-points) to 7 s (7 bands, 330 irreducible k-points) on 4 vCPUs (AMD EPYC), summing to 19 s.", "Together these used 19 vCPU-minutes."]}}